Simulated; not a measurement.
{"formula": "Sc6RhZn5", "space_group": "Cmmm", "property": "relaxed structure and formation energy", "method": {"name": "r²SCAN", "program": "dft", "known_error": "On alloys and other crystals with few anions or none in our tests, it missed measured formation enthalpies by 0.05 eV per atom and volumes by 1.5% on average. Its competing phases and elements may have used any of our builds. Put on one zero, their energies agreed within 0.13 meV per atom in nine of ten, but about one magnetic run in fifty ended in another state."}, "notes": ["A learned potential took the relaxation's first steps, and DFT finished it. No distortion of lower symmetry was looked for, except any that an order of spins or orbitals brings, so the crystal may be unstable against one.", "The hull is built from a list of measured and predicted phases of these elements, in the same method. Most of those were relaxed by a learned potential and then loosely by DFT, which in a few left the potential's cell as it was.", "In our tests the cohesive energies of 22 transition metals missed by 0.4 eV per atom on average, and a compound carries its elements' errors in proportion.", "The states at the Fermi level are averaged over about 0.1 eV.", "A label such as Sc1 counts that element's sites, in the structure's order.", "The formation energy is relative to hcp Sc (ferromagnetic in r²SCAN, unlike the real metal; the moments lower that metal by about 40 meV per Sc atom), fcc Rh and hcp Zn.", "Our list of phases has no other structure of this formula, so none was compared."], "structure": {"cell": {"a": 4.663, "b": 13.957, "c": 6.677}, "sites": [["Sc", "4k", 0, 0, 0.2436], ["Sc", "8n", 0, 0.3367, 0.2461], ["Rh", "2b", 0.5, 0, 0], ["Zn", "2c", 0.5, 0, 0.5], ["Zn", "4i", 0, 0.1687, 0], ["Zn", "4j", 0, 0.168, 0.5]], "relaxed_in": "r²SCAN", "before_relaxation": {"source": "a calculated one from the Alexandria database", "space_group": "Cmmm", "cell": {"a": 4.692, "b": 14.042, "c": 6.707}, "sites": [["Sc", "4k", 0, 0, 0.2428], ["Sc", "8n", 0, 0.3369, 0.2461], ["Rh", "2b", 0.5, 0, 0], ["Zn", "2c", 0.5, 0, 0.5], ["Zn", "4i", 0, 0.1703, 0], ["Zn", "4j", 0, 0.1678, 0.5]]}}, "values": {"formation_energy_eV_per_atom": -0.52, "energy_above_hull_meV_per_atom": 0, "cohesive_energy_eV_per_atom": 3.6, "band_gap_eV": 0.0, "states_at_fermi_level_per_eV_per_atom": 0.57, "unenhanced_sommerfeld_coefficient_mJ_per_K2_per_mol_of_atoms": 1.35, "density_g_per_cm3": 5.35, "volume_Å3_per_atom": 18.11, "magnetic_order": "none", "dimensions_of_bonding": 3, "is_polar": false, "nearest_neighbours_Å": {"Sc–Rh": 2.81, "Sc–Zn": 2.84}, "neighbours": {"Sc1": "2 Rh at 2.84 Å, 6 Zn (2 at 2.86, 2 at 2.89 and 2 at 2.90 Å) and 6 Sc (1 at 3.25, 4 at 3.26 and 1 at 3.42 Å)", "Sc2": "1 Rh at 2.81 Å, 7 Zn at 2.84 to 2.90 Å and 6 Sc at 3.26 to 3.39 Å", "Rh": "8 Sc (4 at 2.81 and 4 at 2.84 Å) and 6 Zn (4 at 3.31 and 2 at 3.34 Å)", "Zn1": "8 Sc (4 at 2.84 and 4 at 2.89 Å), 4 Zn at 3.31 Å and 2 Rh at 3.34 Å", "Zn2": "8 Sc (4 at 2.85 and 4 at 2.86 Å), 4 Zn (2 at 3.25 and 2 at 3.34 Å) and 2 Rh at 3.31 Å", "Zn3": "8 Sc (4 at 2.88 and 4 at 2.90 Å) and 6 Zn (2 at 3.27, 2 at 3.31 and 2 at 3.34 Å)"}, "lowest_mixture_of_other_formulas": [{"formula": "ScZn", "space_group": "Pm-3m", "share_of_atoms": 0.792, "formation_energy_eV_per_atom": -0.407, "structure_is_from": "the Materials Project"}, {"formula": "Sc5Rh4Zn", "space_group": "P4/mmm", "share_of_atoms": 0.208, "formation_energy_eV_per_atom": -0.94, "structure_is_from": "OQMD"}], "energy_above_that_mixture_meV_per_atom": -1}, "notes_on_the_results": {"notes": ["The relaxed crystal is itself among the listed phases, one from Alexandria.", "No lower state came from starting with parallel or opposed spins."]}, "run_times": {"relaxation_and_ground_state": ["The learned potential PET-MAD, first guess at the structure, which DFT may not use (12 atoms): 9 s on 4 vCPUs (AMD EPYC).", "r²SCAN single point, 9 runs (12 atoms): from 9 s (160 k-points, light settings) to 30 s (144 k-points, spin-polarised, light settings) on 4 vCPUs (AMD EPYC), summing to 2.9 min.", "r²SCAN single point, 4 runs: from 9 s (12 atoms, 432 k-points) to 19 s (24 atoms, 72 k-points, spin-polarised, light settings) on 16 vCPUs (AMD EPYC), summing to 60 s.", "r²SCAN relaxation (12 atoms, 200 k-points, 5 steps): 10 s on 16 vCPUs (AMD EPYC).", "r²SCAN single point with band energies (12 atoms, 192 k-points, bands at 188 k-points): 15 s on 16 vCPUs (AMD EPYC).", "Together these used 35 vCPU-minutes."]}}